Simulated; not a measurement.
{"formula": "Sc2MgCo5B2", "space_group": "P4/mbm", "property": "electric field gradients and quadrupole couplings", "method": {"name": "r²SCAN", "program": "dft", "known_error": "In our tests on 74 crystals, none a known magnet or with a U, 83 quadrupole couplings lay typically 10% from the measured ones, but small ones can be far off, and in four salts with nearly degenerate d orbitals Fe's Mössbauer splittings were mostly 1.6 to 3 times too large."}, "notes": ["The gradients are for atoms at rest. Vzz is the tensor's principal value of largest size. A coupling is the size of eQVzz/h, for the isotope's tabulated quadrupole moment Q (Stone, IAEA, INDC(NDS)-0833, 2021). A site's number counts its element's sites in the structure's order.", "The remaining notes are on the crystal's structure and ground state.", "r²SCAN puts the magnetic metals Cr, Fe and Co too low in energy beside many of their compounds, so one that has been made can seem unstable, most of all where that element is among its competing phases.", "r²SCAN can give a metal moments that are too large, or that the real one lacks, and can choose the wrong order."], "caution": "Some of these results are doubtful; see the notes after them.", "values": {"sites": {"Sc": {"Vzz_1e21_V_per_m2": 3.22, "asymmetry": 0.48, "isotope": "45Sc", "quadrupole_coupling_size_MHz": 17.2, "highest_NQR_line_MHz": 3.59}, "Mg": {"Vzz_1e21_V_per_m2": 0.19, "asymmetry": 0.35, "isotope": "25Mg", "quadrupole_coupling_size_MHz": 0.933, "highest_NQR_line_MHz": 0.274}, "Co1": {"Vzz_1e21_V_per_m2": 4.24, "asymmetry": 0.61, "isotope": "59Co", "quadrupole_coupling_size_MHz": 43.0, "highest_NQR_line_MHz": 8.85}, "Co2": {"Vzz_1e21_V_per_m2": 1.02, "asymmetry": 0.53, "isotope": "59Co", "quadrupole_coupling_size_MHz": 10.4, "highest_NQR_line_MHz": 2.16}, "B": {"Vzz_1e21_V_per_m2": 0.26, "asymmetry": 0.16, "Vzz_axis": "at right angles to c", "isotope": "11B", "quadrupole_coupling_size_MHz": 0.251, "highest_NQR_line_MHz": 0.126}}}, "structure": {"cell": {"a": 8.867, "c": 2.939}, "sites": [["Sc", "4g", 0.1765, 0.6765, 0], ["Mg", "2a", 0, 0, 0], ["Co", "2c", 0, 0.5, 0.5], ["Co", "8j", 0.0698, 0.2296, 0.5], ["B", "4g", 0.3799, 0.8799, 0]], "relaxed_in": "r²SCAN", "starting_structure": "a calculated one from the Alexandria database"}, "ground_state": {"method": "r²SCAN", "program": "dft", "energy_above_hull_meV_per_atom": 56, "magnetic_order": "ferrimagnetic", "kind_of_order_is_decided_in_this_method": false}, "notes_on_the_results": {"notes": ["By Löwdin's projections, B's p orbital along the axis of Vzz holds 0.96 electrons, and the two across it 0.97 each on average. These counts move charge from anions to cations, so they compare only between sites with like neighbours, and to about 0.03 electron. In our tests an imbalance of under 0.2 electron followed the gradient poorly.", "At Sc, Mg, Co1 and Co2, a coarser mesh of k-points may change the gradient by up to a quarter, or by 0.04 × 10²¹ V/m² where it is small.", "The gradients are those of the magnetic state, whose order, uneven filling of the orbitals or slight distortion can give a site a gradient or an asymmetry that the structure's symmetry forbids. Where it makes a site's atoms differ, the largest is given. Vzz runs from −0.85 to +1.02 at Co2. An NQR line leaves out the hyperfine field of that order, which would split it."]}, "run_times": {"this_property": ["r²SCAN single point with electric field gradients, 2 runs (20 atoms, spin-polarised): 3.1 min (384 k-points) and 3.4 min (750 k-points) on 16 vCPUs.", "r²SCAN single point (20 atoms, 384 k-points, spin-polarised): 90 s on 16 vCPUs (AMD EPYC).", "Together these used 2.2 vCPU-hours."]}}